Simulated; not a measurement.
{"formula": "Ba2YCu5S6", "space_group": "C2/m", "property": "band gap under pressure", "method": {"name": "r²SCAN, from cells of slightly less and more volume with the shape and atoms relaxed, at 0 K", "program": "dft", "known_error": "In our tests of r²SCAN on nine mostly stiff crystals without moments, the gap's dE/d ln V was on average 1.0 eV from the measured one and its dE/dP 7 meV per GPa, though a soft crystal's error per GPa can be many times that."}, "notes": ["The remaining notes are on the crystal's structure and ground state.", "r²SCAN puts Cu's and Ag's filled d levels too high, so such a compound's gap is typically 0.6 to 1.1 eV too narrow, and can close."], "caution": "Some of these results are doubtful; see the notes after them.", "values": {"gap_slope_with_pressure_meV_per_GPa": -22.3, "gap_slope_with_log_volume_eV": 1.34, "least_direct_gap_slope_with_log_volume_eV": 0.83, "hydrostatic_bulk_modulus_GPa": 60.0}, "structure": {"cell": {"a": 13.781, "b": 4.022, "c": 10.189, "beta": 91.82}, "sites": [["Ba", "4i", 0.2597, 0, 0.7712], ["Y", "2a", 0, 0, 0], ["Cu", "2d", 0, 0.5, 0.5], ["Cu", "4i", 0.114, 0, 0.4717], ["Cu", "4i", 0.4697, 0, 0.2486], ["S", "4i", 0.0633, 0, 0.2559], ["S", "4i", 0.3498, 0, 0.427], ["S", "4i", 0.3708, 0, 0.0586]], "relaxed_in": "r²SCAN", "starting_structure": "a guess, made by putting other elements into another crystal's structure, and relaxing or resizing it with learned potentials"}, "ground_state": {"method": "r²SCAN", "program": "dft", "energy_above_hull_meV_per_atom": 5, "band_gap_eV": 1.1, "magnetic_order": "none"}, "notes_on_the_results": {"notes": ["With 2% less and more volume (steps of 0.02 in ln V), and the shape and atoms relaxed, the pressure changes by +1.26 and −1.14 GPa, which is a bulk modulus of 60.0 GPa. Each 1% of volume changes a by 0.47%, b by 0.22% and c by 0.32%, and the angles too.", "The r²SCAN gap changes by −28 meV when squeezed and by +26 meV when stretched, so dE/d ln V is 1.34 eV and dE/dP is −22.3 meV per GPa.", "The least direct gap changes by −17 meV when squeezed and by +16 meV when stretched, so its dE/d ln V is 0.83 eV and its dE/dP is −13.9 meV per GPa.", "A slope of under 1 eV in the volume is within the method's error, so even its sign is unsure."]}, "run_times": {"this_property": ["r²SCAN relaxation in a fixed cell, 7 runs (14 atoms, 144 k-points): from 16 s (3 steps) to 23 s (4 steps) on 16 vCPUs (AMD EPYC), summing to 2.3 min.", "r²SCAN single point with band energies, 3 runs (14 atoms, 40 k-points, bands at 39 k-points): 21 to 22 s each on 4 vCPUs (AMD EPYC), summing to 65 s.", "Together these used 42 vCPU-minutes."]}}